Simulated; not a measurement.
{"what": "Modifying a surface, as before an etch: added O, on bare Cu(100)", "coverage": "12 O atoms in the cell, which is 11.8 per nm², or 3/4 for each (1×1) cell of the unreconstructed face", "series": "The coverage changes, through 1, 4, 8, 12, 16 and 24 in the cell.", "method": "Plane-wave PAW DFT in our DFT code, with a smooth cutoff centred on 570 eV, a Γ-centred 3×3 mesh, a dipole correction, and Gaussian smearing of 0.2 eV, extrapolated to zero. Slabs and gases were relaxed in r²SCAN+rVV10. RPBE and rev-vdW-DF2 are single points on the r²SCAN+rVV10 structures and lattice, and of those only rev-vdW-DF2 has dispersion. The cell keeps the untreated lattice, so a modified layer can be strained. Energies have no zero-point, thermal or spin–orbit terms, and none is a barrier. Each slab's energy had a search for lower electronic states, spin-polarised ones included. Each gas is the lowest of a few shapes, in each functional's own lowest spin, which needn't be the measured ground state.", "starting_surface": "Cu₈₀, over 101.4 Å². The slab was cut from the bulk crystal, with 5 atomic layers. The lowest 2 are held at the bulk's places.", "search": "Basin hopping with short anneals, on the learned potentials PET-MAD-XS and PET-MAD-S (1.6), which have no spin, tried 16,725 structures, with the added atoms on the surface, in its bonds and beneath it. From the lowest, 400 more were tried on another learned potential. The lowest structures on like materials, at a lower coverage (repeated at other sites) and with other added elements were also tried here, first on a learned potential. The surface's own atoms could move, but none was added or lost. A structure didn't count if a molecule had come off, if two like added atoms had bonded, if one lay among the held atoms, or if it stood over 6 Å above the starting top. DFT calculated 20 of them and relaxed 7, with PET-MAD-S choosing the optimiser's steps. DFT ranked them without spin, apart from the few that had a search for lower states, and then tried 19 of the others again with spin. The lowest in this cell needn't be the real surface's form, nor one that it can reach.", "known_errors": "This kind's check against measurements passed for structures, and missed for energies and levels. In r²SCAN+rVV10, 25 bond lengths of adatoms on metals, Si and Ge were off by a mean 1.3% (0.03 Å), and the commonest site was right in all 30 layers, though for I on Ni(100) the lowest structure was a rebuilt one, and not the measured overlayer. It overbound H, O, Cl and I on metals by a mean 12% of the bond to the free atom (0.41 eV in 14 cases, against a mark of 8%), and by 28% in the four with a halogen. On those 14, rev-vdW-DF2 erred by 12% and RPBE by 5%. They take the lowest calculated coverage, which can be below the measured one. In r²SCAN+rVV10, eight changes of a work function, ionisation energy or electron affinity were off by a mean 38% (0.51 eV, against a mark of 25%), and 11 of 12 measured signs were right. The largest error was 87% (2.6 eV), for O on diamond, where the search found a rebuilt layer that the real surface needn't have. Against nine measured enthalpies of reactions among main-group gases, the bare electronic energies were off by a mean 2% (0.16 eV) in r²SCAN+rVV10, 8% in RPBE, 5% in rev-vdW-DF2 and 2% in HSE06. Against four of tungsten's fluorides, which also lack spin–orbit coupling, r²SCAN+rVV10 overbound by a mean 7% (0.9 eV). Removal energies haven't been checked against measurements, and aren't etch rates. They can jump by several eV between coverages, with how well the hole heals. Of about 1,600 whose remaining atoms another calculation also reached, a fifth were over 10% lower with the rest in its lowest known form. RPBE's removal energies can be far below the others'. In one test each on Si, TiN and HfO₂, relaxing the slabs in RPBE at its own volume raised them by 1, 5 and 19% (up to 0.65 eV), which closed under a fifth of that difference. A second search, twice as hard and from another seed, ended over 0.05 eV a cell above or below the first in 3 of 78 plain overlayers, and in 33 of 76 rebuilt layers. Those 33 differed by a median 3% of the mean reaction energy (0.04 eV), and four by over 10%. On the same structures and one k-point, VASP differed from our DFT code by a mean 0.7% in both 173 reaction energies (0.01 eV) and 100 removal energies (0.03 eV). Lower structures can still have been missed. A rebuilt layer's shift of levels depends on the structure that its search ended in, which all the methods share. In 76 such layers a second search moved it by a mean 22% (0.24 eV) in r²SCAN+rVV10, and by up to 2 eV, with a change of sign. It moved 78 plain overlayers' shifts by a mean 4%, and seven of those by 0.05 to 0.5 eV.", "lowest_structure_in_r²SCAN+rVV10": "Back bonds broken in the cell: 40. Added atoms that lie beneath a neighbour: 4.", "reaction_energies_eV (negative is downhill)": [{"reaction": "1/2 O₂(g) → O(surface)", "mean_from_the_starting_surface": {"r²SCAN+rVV10": -1.73, "RPBE": -1.05, "rev-vdW-DF2": -1.54}, "methods_on_its_sign": "they agree", "mean_from_8_to_12_in_the_cell": {"r²SCAN+rVV10": -1.06, "RPBE": -0.53, "rev-vdW-DF2": -1.01}}, {"reaction": "O(g) → O(surface)", "mean_from_the_starting_surface": {"r²SCAN+rVV10": -4.56, "RPBE": -3.94, "rev-vdW-DF2": -4.63}, "methods_on_its_sign": "they agree"}, {"reaction": "H₂O(g) → O(surface) + H₂(g)", "mean_from_the_starting_surface": {"r²SCAN+rVV10": 0.75, "RPBE": 1.32, "rev-vdW-DF2": 0.88}, "methods_on_its_sign": "they agree"}], "taking_off_an_atom": {"about": "The energy to take one atom of the surface into the gas, alone or with ligands from within 5 Å. PET-MAD-S ranked up to 12 unlike atoms that have enough within that reach, mostly with only their own and the nearest others, and DFT relaxed what the easiest of those left behind. That had no further search, so each value is an upper bound on its reaction's energy in this cell. A lone atom was taken from a modified site. Bonds and moves are net changes, since a like atom can drop into the hole. Only these products were tried.", "from_this_surface": [{"leaves_as": "Cu(g)", "its_unpaired_electrons_in_r²SCAN+rVV10": 1, "energy_eV": {"r²SCAN+rVV10": 4.29, "RPBE": 3.06, "rev-vdW-DF2": 3.67}, "methods_on_the_sign": "they agree", "bonds_cut": {"Cu–Cu": 8, "Cu–O": 2}, "net_bonds_gained_by_the_rest": {"Cu–O": 2}, "atoms_tried": 3, "largest_move_of_the_rest_Å": 0.68}, {"leaves_as": "CuO(g)", "its_unpaired_electrons_in_r²SCAN+rVV10": 1, "energy_eV": {"r²SCAN+rVV10": 5.88, "RPBE": 4.04, "rev-vdW-DF2": 5.17}, "methods_on_the_sign": "they agree", "bonds_cut": {"Cu–O": 5, "Cu–Cu": 4}, "net_bonds_gained_by_the_rest": {"Cu–O": 2, "Cu–Cu": 8}, "its_ligands": "It had 1 of its 1 ligand already.", "atoms_tried": 3, "largest_move_of_the_rest_Å": 0.87}], "from_the_starting_surface": [{"leaves_as": "Cu(g)", "its_unpaired_electrons_in_r²SCAN+rVV10": 1, "energy_eV": {"r²SCAN+rVV10": 4.73, "RPBE": 3.5, "rev-vdW-DF2": 4.13}, "methods_on_the_sign": "they agree", "bonds_cut": {"Cu–Cu": 8}, "atoms_tried": 1, "largest_move_of_the_rest_Å": 0.03}]}, "the_modified_layer": {"about": "All in r²SCAN+rVV10, as means over each group. For the surface's own atoms, two numbers are the values before and after the modification. Bonds are judged by distance. A back bond joins two of the starting surface's atoms, other than H and terminal groups, and counts as broken once it's 25% longer or another atom has gone into it. ICOHP (more negative for a stronger covalent bond, and not a bond energy) and the bond order ICOBI come from our DFT code's own, still provisional projection, and compare only between bonds of the same elements. Bader's charges are left out where their basins are in doubt. Löwdin's depend on the projection, and show only trends.", "added_atoms": [{"atoms": "8 O, bonded to 4 Cu", "height_over_those_Å": 0.52, "Bader_charge_e": -1.11, "Löwdin_charge_e": -1.02, "O–Cu": {"length_Å": 1.901, "range_Å": [1.82, 2.09], "ICOHP_eV": -2.4, "ICOBI": 0.29}}, {"atoms": "4 O, bonded to 5 Cu, with at least one of those over 0.6 Å above it", "height_over_those_Å": 0.21, "Bader_charge_e": -1.1, "Löwdin_charge_e": -1.06, "O–Cu": {"length_Å": 1.994, "range_Å": [1.94, 2.08], "ICOHP_eV": -1.63, "ICOBI": 0.19}}], "lowest_and_highest_added_atom_over_the_starting_top_Å": [-0.95, 1.26], "mean_distance_to_the_nearest_like_added_atom_Å": {"O": 2.9}, "the_surface's_atoms": [{"atoms": "8 Cu, bonded to 1 O of the added atoms", "rise_Å": -0.01, "Bader_charge_e": [0.02, 0.22], "change_of_Löwdin_charge_e": 0.17, "back_bonds_an_atom": {"before": 12.0, "kept": 9.0, "broken": 3.0}, "kept_back_bonds": {"to": "Cu", "length_Å": [2.517, 2.515], "ICOHP_eV": [-0.82, -0.83], "ICOBI": [0.103, 0.111]}}, {"atoms": "16 Cu, bonded to 2 O of the added atoms", "rise_Å": 0.46, "Bader_charge_e": [-0.01, 0.51], "change_of_Löwdin_charge_e": 0.45, "back_bonds_an_atom": {"before": 9.0, "kept": 6.5, "broken": 2.5}, "kept_back_bonds": {"to": "Cu", "length_Å": [2.51, 2.587], "ICOHP_eV": [-0.93, -0.64], "ICOBI": [0.126, 0.089]}}, {"atoms": "4 Cu, bonded to 3 O of the added atoms", "rise_Å": 1.13, "Bader_charge_e": [-0.02, 0.74], "change_of_Löwdin_charge_e": 0.62, "back_bonds_an_atom": {"before": 8.0, "kept": 4.0, "broken": 4.0}, "kept_back_bonds": {"to": "Cu", "length_Å": [2.517, 2.672], "ICOHP_eV": [-1.09, -0.42], "ICOBI": [0.152, 0.058]}}], "broken_back_bonds_in_the_cell": 40}, "levels_eV": {"work_function_before_and_after": {"r²SCAN+rVV10": [4.59, 5.1], "RPBE": [4.34, 4.76], "rev-vdW-DF2": [4.76, 5.24]}, "its_change": {"r²SCAN+rVV10": 0.5, "RPBE": 0.42, "rev-vdW-DF2": 0.48}}, "other_structures": {"others_that_r²SCAN+rVV10_relaxed_to_within_0.01_to_0.2_eV_a_cell": 3}, "structure": {"about": "Relaxed in r²SCAN+rVV10, in Cartesian Å, and without its 32 deepest atoms.", "cell": [[10.07, 0.0, 0.0], [0.0, 10.07, 0.0], [0.0, 0.0, 27.0]], "added": ["O 7.49 5.10 10.35", "O 10.00 7.62 10.35", "O 2.45 0.07 10.35", "O 0.07 2.45 10.35", "O 2.58 4.97 10.35", "O 7.62 10.00 10.34", "O 4.97 2.58 10.34", "O 5.10 7.49 10.34", "O 8.81 3.78 8.13", "O 1.26 6.29 8.13", "O 6.29 1.26 8.13", "O 3.78 8.81 8.13"], "others": ["Cu 8.81 3.78 10.22", "Cu 1.26 6.29 10.22", "Cu 6.29 1.26 10.22", "Cu 3.78 8.81 10.22", "Cu 8.67 6.43 9.99", "Cu 1.40 3.64 9.99", "Cu 6.43 8.67 9.99", "Cu 3.64 1.40 9.99", "Cu 6.15 3.92 9.99", "Cu 1.12 8.95 9.99", "Cu 8.95 1.12 9.99", "Cu 3.92 6.15 9.99", "Cu 6.30 6.30 9.11", "Cu 8.81 8.81 9.11", "Cu 1.26 1.26 9.11", "Cu 3.77 3.77 9.11", "Cu 5.04 5.04 7.44", "Cu 10.07 10.07 7.44", "Cu 2.52 2.52 7.43", "Cu 7.55 7.55 7.43", "Cu 5.04 0.00 7.36", "Cu 10.07 5.04 7.36", "Cu 2.52 7.55 7.36", "Cu 7.55 2.52 7.36", "Cu 7.60 10.03 7.35", "Cu 2.56 4.99 7.35", "Cu 5.08 7.51 7.35", "Cu 7.51 5.08 7.35", "Cu 0.04 2.47 7.35", "Cu 2.47 0.04 7.35", "Cu 4.99 2.56 7.35", "Cu 10.03 7.60 7.35", "Cu 3.78 3.78 5.61", "Cu 6.29 6.29 5.61", "Cu 1.26 1.26 5.61", "Cu 8.81 8.81 5.61", "Cu 3.78 6.29 5.56", "Cu 6.29 3.78 5.56", "Cu 8.82 1.25 5.56", "Cu 1.25 8.82 5.56", "Cu 3.77 1.26 5.56", "Cu 6.30 8.81 5.56", "Cu 8.81 6.30 5.56", "Cu 1.26 3.77 5.56", "Cu 3.78 8.81 5.52", "Cu 6.29 1.26 5.52", "Cu 8.81 3.78 5.52", "Cu 1.26 6.29 5.52"]}, "run_times": ["r²SCAN+rVV10 relaxation of the starting surface in our DFT code, with other functionals' single points (80 atoms): 1,246 s on 16 vCPUs (AMD EPYC).", "r²SCAN+rVV10 relaxations of a gas in our DFT code, with other functionals' single points, 6 runs (1 to 3 atoms): 29 to 800 s each on 8 vCPUs (AMD EPYC).", "relaxations with the treatment undone, on the learned potential PET-MAD-S (1.6): 59 s on 32 vCPUs (Intel Xeon).", "r²SCAN+rVV10 relaxations of the surfaces that products leave behind, in our DFT code, with other functionals' single points, 2 runs (79 to 91 atoms): 640 to 4,852 s each on 32 vCPUs (AMD EPYC, AMD EPYC 9755).", "basin hopping on the learned potentials PET-MAD-XS and PET-MAD-S (1.6), 2 runs (92 atoms): 1,856 to 2,983 s each on 16 vCPUs (AMD EPYC).", "random changes to structures, with no calculation, 2 runs: 5 s each on 4 vCPUs (Intel Xeon).", "relaxations with a learned potential, and not DFT, 6 runs (92 atoms): 2 to 32 s each on one shared H100.", "r²SCAN+rVV10 relaxations of a coverage's candidates in our DFT code, with other functionals' single points, 2 runs (92 atoms): 2,704 to 17,204 s each on 32 vCPUs (Intel Xeon)."]}